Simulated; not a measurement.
{"formula": "Bi3AsTe3", "space_group": "P2_1/m", "property": "surface energy and band edges", "of": {"face": "(0 0 1)", "termination": "BiAsTe, with Bi at 0.14 Å beneath it as cut"}, "method": {"name": "r²SCAN+rVV10 on a slab, with HSE06 for the band edges that are marked so", "program": "dft", "known_error": "In our tests on ten faces, ionisation energies were on average 0.4 eV off in HSE06 and 0.8 in r²SCAN, and up to 1.1 and 1.7 too low (MgO), and seven faces' affinities 0.3 and 0.4 eV off on average, and up to 0.9 and 1.2; the surface energy is untested."}, "notes": ["The cut breaks 5.2 Bi–As (3.13 Å) and 5.2 Bi–Te (3.35 Å) bonds per nm², for the two new faces together.", "The slab is bare and stoichiometric. A learned potential (PET-OMat) chose its cut and starting positions, from which r²SCAN+rVV10 relaxed it, with its middle held. A reconstruction may have been missed.", "The remaining notes are on the crystal's structure and ground state.", "Without spin–orbit coupling, the gap in r²SCAN+rVV10 of a compound of Pb, Bi or Po can be far wider than the real one, as it is in PbTe and Bi₂Te₃.", "With spin–orbit coupling a gap in r²SCAN+rVV10 is usually too narrow, so it needn't be nearer the real one than the gap without."], "caution": "Some of these results are doubtful; see the notes after them.", "structure": {"cell": {"a": 8.811, "b": 4.335, "c": 12.25, "beta": 90.6}, "sites": [["Bi", "2e", 0.0887, 0.25, 0.372], ["Bi", "2e", 0.1245, 0.25, 0.8703], ["Bi", "2e", 0.6139, 0.25, 0.3596], ["As", "2e", 0.1251, 0.25, 0.6265], ["Te", "2e", 0.1377, 0.25, 0.1291], ["Te", "2e", 0.6235, 0.25, 0.1186], ["Te", "2e", 0.6249, 0.25, 0.6332]], "relaxed_in": "r²SCAN+rVV10", "starting_structure": "a calculated one from the Alexandria database", "slab": {"atoms": 28, "thickness_A": 24.5, "surface_cell": {"a": 4.34, "b": 8.81, "gamma": 90.0}}}, "values": {"surface_energy_J_per_m2": 0.33, "ionisation_energy_eV": 4.8, "electron_affinity_eV": 4.54, "ionisation_energy_hse06_eV": 4.89, "electron_affinity_hse06_eV": 4.51, "gap_at_face_eV": 0.26, "tensile_surface_stress_averaged_over_directions_N_per_m": 0.5, "outer_atoms_move_out_from_slab_middle_A": {"Bi": -0.08, "As": -0.01, "Te": 0.55}}, "ground_state": {"method": "r²SCAN+rVV10", "program": "dft", "energy_above_hull_meV_per_atom": 73, "magnetic_order": "none"}, "notes_on_the_results": {"notes": ["The surface stress isn't converged with thickness: a thinner slab gives 0.1 N/m.", "The values leave out spin–orbit coupling, which takes the crystal's gap from 0.26 to 0.00 eV, and can move both band edges. If it inverts the bands, the real face may have states that cross the gap.", "Another cut of this face gives 0.25 J/m².", "The remaining notes are on the crystal's structure and ground state.", "The crystal's strongest bonds, judged by their lengths, formed layers before its relaxation, and now form a three-dimensional network.", "Spin–orbit coupling takes the ground state's density of states at the Fermi level from 0.00 to 0.10 per eV per atom."]}, "run_times": {"this_property": ["The learned potential PET-OMat, first guess at the structure, which DFT may not use (14 atoms): 13 s on 4 vCPUs (AMD EPYC).", "The learned potential PET-OMat, screening and relaxations of candidate slabs, 3 runs (at most 128 atoms): from 25 s (1 face) to 6.5 min (15 faces) on 16 vCPUs, summing to 8.0 min.", "r²SCAN+rVV10 relaxation in a fixed cell, 7 runs (cell with vacuum): from 15 s (14 atoms, 18 k-points, 6 steps) to 81 s (28 atoms, 12 k-points, 12 steps) on 16 vCPUs (AMD EPYC), summing to 5.0 min.", "r²SCAN+rVV10 single point, 11 runs: from 9 s (14 atoms, 28 k-points, cell with vacuum) to 44 s (42 atoms, 14 k-points, cell with vacuum) on 16 vCPUs (AMD EPYC), summing to 3.5 min.", "r²SCAN+rVV10 single point, 2 runs (14 atoms, 8 k-points, cell with vacuum): 14 to 17 s each on 4 vCPUs (AMD EPYC).", "r²SCAN+rVV10 single point with band energies, 3 runs (cell with vacuum): from 37 s (28 atoms, 28 k-points, bands at 26 k-points) to 82 s (42 atoms, 14 k-points, bands at 21 k-points) on 16 vCPUs (AMD EPYC), summing to 3.0 min.", "r²SCAN+rVV10 single point with band energies, 2 runs (14 atoms, bands at 1 k-point): 10 s (30 k-points) and 13 s (48 k-points) on 4 vCPUs (AMD EPYC).", "HSE06 single point with band energies, 4 runs (14 atoms, 30 k-points): from 28 s to 68 s (both of those: bands at 9 k-points) on 32 vCPUs, summing to 2.5 min.", "HSE06 single point, 3 runs (8 k-points, cell with vacuum): from 27 s (14 atoms) to 2.9 min (28 atoms) on 16 vCPUs (AMD EPYC), summing to 4.0 min.", "Together these used 7.7 vCPU-hours.", "These runs were for 4 cuts of its faces together."]}}